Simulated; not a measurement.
{"formula": "Y3CoRh", "space_group": "P2_1/m", "property": "electric field gradients and quadrupole couplings", "method": {"name": "r²SCAN", "program": "dft", "known_error": "In our tests on 74 crystals, none a known magnet or with a U, 83 quadrupole couplings lay typically 10% from the measured ones, but small ones can be far off, and in four salts with nearly degenerate d orbitals Fe's Mössbauer splittings were mostly 1.6 to 3 times too large."}, "notes": ["The gradients are for atoms at rest. Vzz is the tensor's principal value of largest size. A coupling is the size of eQVzz/h, for the isotope's tabulated quadrupole moment Q (Stone, IAEA, INDC(NDS)-0833, 2021). A site's number counts its element's sites in the structure's order.", "The gradients are those of the magnetic state, whose order, uneven filling of the orbitals or slight distortion can give a site a gradient or an asymmetry that the structure's symmetry forbids. Where it makes a site's atoms differ, the largest is given. An NQR line leaves out the hyperfine field of that order, which would split it.", "The remaining notes are on the crystal's structure and ground state.", "r²SCAN puts the magnetic metals Cr, Fe and Co too low in energy beside many of their compounds, so one that has been made can seem unstable, most of all where that element is among its competing phases.", "r²SCAN can give a metal moments that are too large, or that the real one lacks, and can choose the wrong order."], "caution": "Some of these results are doubtful; see the notes after them.", "structure": {"cell": {"a": 7.602, "b": 3.927, "c": 8.291, "beta": 110.38}, "sites": [["Y", "2e", 0.0994, 0.25, 0.2328], ["Y", "2e", 0.3065, 0.25, 0.9244], ["Y", "2e", 0.6354, 0.25, 0.3998], ["Co", "2e", 0.0413, 0.25, 0.5628], ["Rh", "2e", 0.6368, 0.25, 0.811]], "relaxed_in": "r²SCAN", "starting_structure": "a calculated one from the Alexandria database"}, "values": {"sites": {"Y1": {"Vzz_1e21_V_per_m2": 6.37, "asymmetry": 0.31}, "Y2": {"Vzz_1e21_V_per_m2": 4.59, "asymmetry": 0.82}, "Y3": {"Vzz_1e21_V_per_m2": 6.36, "asymmetry": 0.55}, "Co": {"Vzz_1e21_V_per_m2": -3.35, "asymmetry": 0.22, "Vzz_axis": "at 63° to its shortest bond (to Co)", "isotope": "59Co", "quadrupole_coupling_size_MHz": 34.0, "highest_NQR_line_MHz": 7.25}, "Rh": {"Vzz_1e21_V_per_m2": -7.93, "asymmetry": 0.78}}}, "ground_state": {"method": "r²SCAN", "program": "dft", "energy_above_hull_meV_per_atom": 40, "magnetic_order": "antiferromagnetic"}, "notes_on_the_results": {"notes": ["By Löwdin's projections, Co's d orbitals hold 7.88 electrons, and dxy + dx²−y² − (dxz + dyz)/2 − dz² is −0.14, with z along the axis of Vzz. These counts move charge from anions to cations, so they compare only between sites with like neighbours, and to about 0.03 electron. A positive imbalance makes Vzz more positive, but uneven p orbitals, which aren't counted, often outweigh it.", "At Y1, Y2, Y3 and Rh, a coarser mesh of k-points may change the gradient by up to a quarter, or by 0.04 × 10²¹ V/m² where it is small.", "Where the asymmetry is near 1, Vzz's sign and axis say little."]}, "run_times": {"this_property": ["r²SCAN single point with electric field gradients, 2 runs (20 atoms, spin-polarised): 73 s (192 k-points) and 2.2 min (384 k-points) on 16 vCPUs (AMD EPYC).", "r²SCAN single point (20 atoms, 192 k-points, spin-polarised): 1.7 min on 16 vCPUs (AMD EPYC).", "Together these used 83 vCPU-minutes."]}}